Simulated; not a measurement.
{"formula": "Rb2KAu3As2", "space_group": "R-3m", "property": "band gap", "method": {"name": "HSE06, without phonons or spin–orbit coupling, but for the values that name the coupling", "program": "dft", "known_error": "In our tests on 150 semiconductors to which it gave 1 to 4 eV, HSE06 missed the measured gap by 0.3 eV on average, and was up to about 1 eV too narrow in ionic ones."}, "notes": ["The change that spin–orbit coupling makes to the gap is from HSE06 made self-consistent with it.", "In our tests on 16 gaps under 4 eV, HSE06 with the coupling was 0.2 eV narrower than measured on average, and it can be 1 eV narrower in an ionic crystal.", "Coordinates of k are in the reciprocal axes of the conventional cell."], "values": {"band_gap_eV": 1.67, "gap_type": "indirect", "valence_top_at": "zone-boundary point k = (0, 0.5, 1)", "conduction_bottom_at": "zone-boundary point k = (0, 0, 1.5)", "least_direct_gap_eV": 1.85, "least_direct_gap_at": "zone-boundary point k = (0, 0, 1.5)", "band_gap_with_spin_orbit_eV": 1.59, "gap_type_with_spin_orbit": "indirect, but nearly direct", "least_direct_gap_with_spin_orbit_eV": 1.6}, "structure": {"cell": {"a": 6.237, "c": 20.492}, "sites": [["Rb", "6c", 0, 0, 0.4149], ["K", "3a", 0, 0, 0], ["Au", "9d", 0.5, 0, 0.5], ["As", "6c", 0, 0, 0.2516]], "relaxed_in": "r²SCAN+rVV10", "starting_structure": "a calculated one, made by putting other elements into a structure from the Materials Project or the Crystallography Open Database and relaxing it with the learned potential PET-OMat"}, "ground_state": {"method": "r²SCAN+rVV10", "program": "dft", "energy_above_hull_meV_per_atom": 27, "band_gap_eV": 1.37, "band_gap_with_spin_orbit_eV": 1.23, "magnetic_order": "none"}, "run_times": {"this_property": ["HSE06 single point with band energies, 2 runs (8 atoms): 22 s (25 k-points, bands at 2 k-points) and 77 s (108 k-points, bands at 3 k-points) on 16 vCPUs (Intel Xeon).", "HSE06+SOC single point with band energies (8 atoms, 25 k-points, bands at 2 k-points): 2.3 min on 16 vCPUs (Intel Xeon).", "Together these used 63 vCPU-minutes."]}}